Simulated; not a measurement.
{"formula": "Ag2ZnSiS4", "space_group": "Pc", "property": "point defect", "of": {"defect": "Ag vacancy", "site": ["Ag", "2a", 0, 0.1536, 0]}, "method": {"name": "HSE06 supercell at one k-point, with the atoms held where r²SCAN left them after a search in PBEsol, and corrected for its size", "program": "VASP 6.6.1, with our DFT code for the band gap and the permittivities, and pydefect 0.10.1 for the correction", "known_error": "This sort of defect wasn't checked systematically, but donors' levels deeper than 0.1 eV were 0.3 eV from measured ones on average, and anion vacancies' 0.5 eV."}, "notes": ["Charges from +1 to −1 were calculated, in a supercell of 64 atoms whose images lie 12.1 Å apart. There, at one mean-value k-point, away from Γ, VASP relaxed nine defect structures with PBEsol, and then, with r²SCAN, the best at each charge that the defect held. A relaxation stops, often at its first step in the second functional, once it is predicted to gain under 4 meV more in the first or 8 meV in the second, and that gain is counted. One that runs out of steps may have up to 50 meV left. The size correction (after Kumagai and Oba) uses a static permittivity of 8.5 to 8.7 by axis. Of two sites it is on the one that is lowest at a charge of −1, by 0.04 eV in PBEsol. Its other charges were started only there, and on another site its levels may differ.", "The remaining notes are on the crystal's structure and ground state.", "r²SCAN puts Cu's and Ag's filled d levels too high, so such a compound's gap is typically 0.6 to 1.1 eV too narrow, and can close."], "caution": "Some of these results are doubtful; see the notes after them.", "values": {"host_band_gap_eV": 2.95, "stable_charges": [0, -1], "transition_levels": [{"charges": "0/-1", "above_valence_band_eV": 0.17, "below_conduction_band_eV": 2.78, "kind": "shallow acceptor"}]}, "structure": {"cell": {"a": 6.427, "b": 6.553, "c": 10.163, "beta": 128.8}, "sites": [["Ag", "2a", 0, 0.1536, 0], ["Ag", "2a", 0.234, 0.3205, 0.7475], ["Zn", "2a", 0.7418, 0.3142, 0.242], ["Si", "2a", 0.4979, 0.184, 0.4951], ["S", "2a", 0.1529, 0.1994, 0.4816], ["S", "2a", 0.4096, 0.3156, 0.2733], ["S", "2a", 0.6124, 0.1265, 0.0075], ["S", "2a", 0.8166, 0.3406, 0.7188]], "relaxed_in": "r²SCAN", "starting_structure": "a calculated one from the Materials Project"}, "ground_state": {"method": "r²SCAN", "program": "our DFT code", "energy_above_hull_meV_per_atom": 0, "magnetic_order": "none"}, "notes_on_the_results": {"notes": ["VASP then ran HSE06 on three of the defect's structures and on the perfect cell, with the atoms held. Those are the states that were stable in r²SCAN or might become so, and the hybrid hasn't tested any other charge. The valence-band top is the perfect cell's highest level, moved by r²SCAN's step from its k-point to the true top, and the gap of 3.0 eV is HSE06's by our DFT code.", "As the Fermi level rises through the gap, the defect's charge goes from 0 to −1. (0/−1) is shallow: no deeper state of its hole was found, and a hydrogen-like model with a calculated band mass of 0.93 free-electron masses binds it by roughly 0.17 eV. No positive state was found to be stable in the gap (though +1 misses by only 0.16 eV).", "Counting from the valence-band top, the study from r²SCAN's energies, in the same gap, has (0/−1) shallow, about 0.17 eV from the valence-band top by a hydrogen-like model.", "At a charge of −1, its 4 nearest S (at first 2.55 to 2.61 Å away) move about 0.1 Å inwards.", "In HSE06 some of the charge is in a band at a charge of 0, so that state is left out.", "These further numbers aren't settled. A state at a charge of 0 isn't counted, since some of the charge is in a band. If it is counted, then by HSE06's own states, at +1, 0 and −1, (0/−1) lies 0.17 eV above the valence-band top. The energy of so spread a hole depends on the cell. At its one k-point, the perfect crystal's highest filled level lies 0.14 eV below the valence-band top, and the hole gains up to 0.10 eV by exchange with itself.", "A shallow level's depth isn't the hybrid's own, since the model takes its mass and permittivity from the study in r²SCAN. HSE06 often makes so wide a gap too narrow, by a few tenths of an eV or, in the widest, by over 2 eV, so levels may lie further from one edge or both than is given, and one just inside the true gap may be missed."]}, "run_times": {"this_property": ["Our DFT code, r²SCAN single point (16 atoms, 36 k-points): 14 s on 4 vCPUs (AMD EPYC).", "Our DFT code, HSE06 single point with band energies (16 atoms, 36 k-points, bands at 1 k-point): 2.1 min on 16 vCPUs (AMD EPYC).", "Our DFT code, r²SCAN single point with band energies (16 atoms, 60 k-points, bands at 4 k-points): 22 s on 4 vCPUs (AMD EPYC).", "Our DFT code, r²SCAN DFPT Γ-point phonons, permittivity and Born charges with their ground state (16 atoms, 48 k-points, further k-points of its own for the field's response): 1.8 min on 16 vCPUs (AMD EPYC).", "pydefect, finite-size charge corrections, 13 runs: 2 to 3 s each on 4 vCPUs (AMD EPYC), summing to 29 s.", "Its runs, timed or not, include those on the perfect crystal, and the semilocal search for the defect's structures."]}}